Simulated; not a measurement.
{"step": "dmap* → CH3N(CH3)CH2C(CH3)O* + H*", "abbreviations": {"dmap": "1-dimethylamino-2-propoxide, C5H12NO"}, "face": "θ-CuAl₂(001)", "about": "Part of a network of reactions for the thermal atomic layer deposition of CuAl2 on itself. The slab was cut from the crystal at rev-vdW-DF2's lattice (a = 6.044, c = 4.870 Å), and is 7.1 Å thick, with its lowest 55% of atoms held and Al outermost. In rev-vdW-DF2 it had the lowest surface energy of 29 endings of 9 low-index faces that aren't polar, each in its smallest cell, at chemical potentials midway between those of the film's equilibria with its two neighbouring solids. In rev-vdW-DF2's tests of this slab with Cl, CO and an adatom, a finer k-mesh than the energies' moved an energy of adsorption by up to 0.07 eV (5.8%), a wider cell (where the site was the same) by 0.02 eV (1.8%), and more held layers by 0.10 eV (8.0%), where the percentages are of those energies' mean size. The film is taken to be this form of the crystal, though it may grow in another, or be amorphous.", "method": "Plane-wave PAW DFT in our DFT code. rev-vdW-DF2 made the structures and vibrations, from starts that learned potentials proposed, and r²SCAN+rVV10, optB88-vdW and RPBE are single points on those structures. optB88-vdW is close kin to rev-vdW-DF2, so their agreement shows little, and RPBE has no dispersion, so it binds large fragments too weakly. A star marks what is adsorbed. Each fragment is alone in its cell on a clean face, where a film that grows is crowded and rough. Energies are electronic, with no zero-point energy unless they say so. The slab is Al64Cu24, with its lowest 48 atoms held, in a cell of 1.46 nm² by 25 Å, with a dipole correction. Its k-mesh is 3×3 for structures and 3×3 for energies, which are extrapolated from a Gaussian smearing of 0.2 eV. Each energy had a search for lower electronic states. rev-vdW-DF2's also tested for a magnet, and the other methods have spin only where it found one. Wavenumbers are with the slab held still, so by the reduced mass the stretch of a bond to one of its atoms is too low, by up to about half where that atom is much the lighter. Reactants and products are each at their lowest found, and apart, from runs that aren't among those timed here. Atoms count as bonded within 1.22 times the sum of their covalent radii plus 0.1 Å, and hollows of different stacking aren't told apart.", "search": "The learned potential PET-MAD began 18 scans and 40 guesses with the bonds half made, and refined the lowest, which it also tried at 24 other places. Another learned potential climbed from 32 copies of the lowest tops. DFT tried 5 of the lowest paths, and a lower one may exist. Moves between sites and conformers are taken to be faster than the step. One calculator jumped between all these structures, which is the likely cause of any warning on its trajectory's energy.", "known_errors": ["Against 15 barriers of small molecules on Ru, Rh, Ir and NiAl, derived from measurements (three are those of functionals that match molecular beams, one of them RPBE), the mean absolute error was 0.41 eV (46% of the mean size) in rev-vdW-DF2, 0.50 (55%) in r²SCAN+rVV10, 0.35 (39%) in optB88-vdW and 0.16 (18%) in RPBE. On average rev-vdW-DF2 put the 7 from the gas 0.56 eV (77%) too low, the 5 splittings on the surface 0.29 eV (31%) too low and the 3 recombinations 0.28 eV (22%) too high. In rev-vdW-DF2, 29 differences between them of over 0.2 eV (0.87 on average) were 58% off, and 86% had the right sign. So rev-vdW-DF2 missed our pass mark (0.2 eV and 25%, with differences under 50% off and 85% right in sign). RPBE met it. Trends between faces are barely tested. No measured case had a halogen, a precursor or a large ligand, or was on Mo or a silicide.", "A random 162 steps were searched again on PET-MAD alone, about three times as hard and from another seed. In rev-vdW-DF2 its top was over 0.1 eV lower (about 14% of a typical barrier) in 24, and that much higher in 11. Only 10 of the lower ones were converged saddles that lead to the products, and those were at most 0.5 eV lower.", "As a test of the program alone, VASP made r²SCAN+rVV10 single points on the same structures for 1099 steps of smaller fragments without spin. Its barriers differed from our DFT code's by a mean 0.004 eV (0.6% of their mean size), and by at most 0.03."], "outcome": "The top is a saddle that was converged on DFT's forces, with a negative curvature along its mode. DFT relaxations from its two sides gave the structures before and after it. Those could stop at 0.05 eV/Å, so either may be a shelf and no true minimum.", "top_above_the_reactants_eV": {"rev-vdW-DF2": 1.79, "r²SCAN+rVV10": 1.96, "optB88-vdW": 1.78, "RPBE": 1.78, "range": "0.18 eV, 10% of their mean size (0.18 eV without RPBE)"}, "reaction_energy_eV": {"rev-vdW-DF2": 0.34, "r²SCAN+rVV10": 0.48, "optB88-vdW": 0.25, "RPBE": 0.44, "range": "0.23 eV, 61% of their mean size (0.23 eV without RPBE)", "signs": "agree"}, "rates": {"about": "By transition-state theory, at kT/h over the highest in free energy of the top and the two sides, with no tunnelling, diffusion or count of equivalent paths. Where two fragments meet, a constant is per site, and is to be multiplied by both coverages. The adsorbate's atoms vibrate harmonically on a rigid slab, with imaginary modes and those under 50 cm⁻¹ raised to that, which understates the entropy of what is loosely bound.", "°C": [200, 300, 400], "forward": {"rev-vdW-DF2_zero_point_change_to_the_top_eV": -0.21, "rev-vdW-DF2_prefactor_over_the_top_at_300_°C_per_s": "6.1e+12", "log10_rate_constant_per_s": {"rev-vdW-DF2": [-4.1, -1.1, 1.0], "r²SCAN+rVV10": [-5.9, -2.6, -0.2], "optB88-vdW": [-4.0, -1.0, 1.1], "RPBE": [-4.0, -1.0, 1.1], "range": [1.9, 1.6, 1.3], "range_without_RPBE": [1.9, 1.6, 1.3]}}, "backward": {"rev-vdW-DF2_zero_point_change_to_the_top_eV": -0.03, "rev-vdW-DF2_prefactor_over_the_top_at_300_°C_per_s": "1.8e+13", "log10_rate_constant_per_s": {"rev-vdW-DF2": [-1.9, 0.7, 2.6], "r²SCAN+rVV10": [-2.2, 0.5, 2.4], "optB88-vdW": [-2.8, 0.1, 2.0], "RPBE": [-0.7, 1.7, 3.5], "range": [2.1, 1.6, 1.5], "range_without_RPBE": [0.9, 0.6, 0.6]}}}, "in_rev-vdW-DF2": {"apart": {"dmap*": "O to 2 Al; N to 1 Al", "CH3N(CH3)CH2C(CH3)O*": "C to 1 Al; O to 2 Al; N to 1 Al", "H*": "H to 1 Al"}, "along_the_path": {"before": {"eV_against_the_top_on_the_structures_mesh": -1.28, "parting_C5–H6_Å": 1.12, "bonded": "O to 1 Al; N to 1 Al"}, "top": {"eV_against_the_top_on_the_structures_mesh": 0.0, "parting_C5–H6_Å": 2.15, "bonded": "H to 2 Al; O to 1 Al; N to 1 Al"}, "after": {"eV_against_the_top_on_the_structures_mesh": -0.86, "parting_C5–H6_Å": 2.53, "bonded": "C to 1 Al; H to 2 Al; O to 1 Al; N to 1 Al"}}, "at_the_top": {"bonds_to_the_slab_Å": {"H6–Al(s)": [1.69, 1.79], "O7–Al(s)": [1.85], "N11–Al(s)": [2.22]}, "own_bonds_Å": {"C1–C5": 1.49, "C5–O7": 1.3, "C5–C8": 1.5, "C8–N11": 1.49, "N11–C12": 1.49, "N11–C16": 1.49}, "bader_charge_e": -1.52, "bader_charges_e": {"C1": 0.01, "C5": 0.67, "O7": -1.35, "C8": 0.28, "N11": -1.08, "C12": 0.27, "C16": 0.28}, "work_function_eV": {"clean": 4.06, "with_it": 3.17}, "moment_of_the_cell_μB": 0.34, "largest_move_of_a_slab_atom_Å": 0.61, "wavenumbers_cm-1": "42 65 80 110 144 153 181 194 218 249 277 297 332 359 416 448 476 524 577 737 820 828 891 938 975 980 1004 1077 1118 1145 1186 1215 1241 1306 1337 1367 1380 1395 1407 1415 1422 1425 1433 1442 1454 1572 2782 2835 2906 2910 2948 2958 2989 2994 3014 3020 3061", "structure_Å": "C1 0.00 0.00 3.06; H2 -0.38 1.02 3.22; H3 0.36 -0.38 4.04; H4 0.87 0.03 2.39; C5 -1.05 -0.92 2.53; H6 -2.26 -0.37 0.83; O7 -0.72 -2.02 1.94; C8 -2.42 -0.82 3.15; H9 -2.78 0.22 3.05; H10 -2.36 -1.02 4.24; N11 -3.45 -1.73 2.57; C12 -3.25 -3.11 3.10; H13 -4.05 -3.75 2.72; H14 -2.28 -3.49 2.77; H15 -3.29 -3.09 4.20; C16 -4.78 -1.25 3.03; H17 -5.55 -1.95 2.70; H18 -4.79 -1.19 4.14; H19 -4.99 -0.26 2.60; Al(s) -3.39 -1.67 0.36; Al(s) -1.23 0.53 -0.18; Al(s) -0.08 -2.45 0.26"}}, "doubts": ["Some of these results are doubtful; see the notes after them."], "notes_on_the_results": {"doubts": ["On a rigid slab the saddle has no imaginary mode, so its lowest one is left out of the rates."]}, "run_times": ["a search for a fragment's poses with the learned potential PET-MAD (107 atoms): 994 s on 16 vCPUs (AMD EPYC).", "a search for a step's saddles with the learned potential PET-MAD (107 atoms): 1,144 s on 16 vCPUs (AMD EPYC).", "rev-vdW-DF2 search for a saddle and its ends in our DFT code, with the learned potential PET-MAD choosing the steps, 2 runs (107 atoms): 1,029 to 1,314 s each on 16 vCPUs (AMD EPYC).", "rev-vdW-DF2 relaxation of a slab in our DFT code (88 atoms): 45 s on 16 vCPUs (AMD EPYC).", "rev-vdW-DF2 single point on a slab in our DFT code, with a search for lower electronic states, 3 runs (88 to 107 atoms): 29 to 390 s each on 16 vCPUs (AMD EPYC).", "r²SCAN+rVV10 single point on a slab in our DFT code, with a search for lower electronic states (88 atoms): 112 s on 16 vCPUs (AMD EPYC).", "optB88-vdW single point on a slab in our DFT code, with a search for lower electronic states (88 atoms): 32 s on 16 vCPUs (AMD EPYC).", "RPBE single point on a slab in our DFT code, with a search for lower electronic states (88 atoms): 34 s on 16 vCPUs (AMD EPYC).", "searches for saddles and their ends with a learned potential, and not DFT (107 atoms): 29 s on one shared H100.", "r²SCAN+rVV10 single point on a slab in our DFT code, with a search for lower electronic states (107 atoms): 192 s on 32 vCPUs (AMD EPYC).", "optB88-vdW single point on a slab in our DFT code, with a search for lower electronic states (107 atoms): 140 s on 32 vCPUs (AMD EPYC).", "RPBE single point on a slab in our DFT code, with a search for lower electronic states (107 atoms): 158 s on 32 vCPUs (AMD EPYC).", "rev-vdW-DF2 force constants of an adsorbate by finite differences in our DFT code, 4 runs (107 atoms): 603 to 1,278 s each on 16 vCPUs (AMD EPYC)."]}